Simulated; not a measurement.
{"formula": "Li2ZnSiO4", "space_group": "Pmn2_1", "property": "lattice thermal conductivity", "of": {"temperature_K": 600}, "method": {"name": "the phonons' Boltzmann equation with three-phonon, four-phonon and isotope scattering, and wave-like tunnelling between branches, on forces from r²SCAN", "program": "The DFT code, phono3py 4.13 and FourPhonon 1.3, with our own scripts for the force constants", "known_error": "In our test of r²SCAN near 300 K on 44 crystals that are bonded in three dimensions, it lay typically 13% above single crystals' measured values and 50% above polycrystals', and one in ten was off by a factor of 2."}, "notes": ["The crystal is taken as perfectly ordered, and any mixing of its elements on one kind of site, as in a solid solution, would usually lower the conductivity, and greatly if their masses differ widely.", "The conductivity is a mean over directions, for the perfect lattice as it is at 0 K, whether or not that survives to this temperature.", "The force constants were fitted to the forces in 86 randomly displaced supercells, with Born charges found by perturbation theory with r²SCAN.", "The strongest bonds set the cubic forces' share, which says little of a loosely held atom.", "The carriers' medians are weighted by the heat that each mode carries, and that of the free path needn't be the product of the other two. These medians follow whichever modes still carry the heat, so more scattering can raise them.", "Branches are counted from the lowest at each wavevector.", "The phonons' mesh has 441 wavevectors, and a listed mode's share of the heat is that of all its equivalent wavevectors together. The modes nearest Γ also stand for the longer waves that the mesh misses, so their shares, and those of the lowest frequencies, depend on the mesh.", "Tunnelling between branches is in the conductivity, and is left out of the shares of the heat and of the medians.", "An element's sites are numbered in the order in which the structure lists them.", "Wavevectors q are in the reciprocal axes of the conventional cell.", "The remaining notes are on the crystal's structure and ground state.", "The gap in r²SCAN is typically 20 to 30% too narrow, by our tests."], "structure": {"cell": {"a": 6.073, "b": 5.366, "c": 4.938}, "sites": [["Li", "4b", 0.2485, 0.1672, 0], ["Zn", "2a", 0, 0.3391, 0.4978], ["Si", "2a", 0, 0.6723, 0.9934], ["O", "2a", 0, 0.3826, 0.0996], ["O", "2a", 0, 0.6738, 0.6625], ["O", "4b", 0.22, 0.8187, 0.1031]], "relaxed_in": "r²SCAN", "starting_structure": "a calculated one from the Materials Cloud three-dimensional crystals database, as copied in the data set Massive Atomic Diversity"}, "values": {"conductivity_W_per_m_K": 6.7, "conductivity_by_axis_W_per_m_K": {"a": 8.1, "b": 4.7, "c": 7.3}, "isotopically_pure_conductivity_W_per_m_K": 6.8, "conductivity_in_100_nm_grains_W_per_m_K": 4.6, "conductivity_by_axis_within_one_100_nm_grain_W_per_m_K": {"a": 5.9, "b": 3.1, "c": 4.7}, "frequency_below_which_heat_is_carried_in_100_nm_grains_cm-1": {"50%": 88, "90%": 237}, "percent_of_heat_by_the_lowest_three_branches_in_100_nm_grains": 74, "lattice_thermal_diffusivity_mm2_per_s": 1.8, "isochoric_heat_capacity_MJ_per_m3_K": 3.66, "heat_carriers": {"median_free_path_nm": 37, "median_speed_km_per_s": 3.4, "median_lifetime_ps": 9.2, "percent_of_heat_capacity_that_carries_half_the_heat": 0.56}, "frequency_below_which_heat_is_carried_cm-1": {"50%": 72, "90%": 188}, "percent_of_heat_by_frequency_cm-1": {"0 to 50": 26, "50 to 100": 48, "100 to 150": 13, "150 to 200": 4, "200 to 250": 3, "250 to 300": 2, "over 300": 4}, "percent_of_heat_by_branch": {"1": 35, "2": 30, "3": 18, "4": 2, "5": 4, "6": 2, "7 to 48": 10}, "modes_that_carry_the_most_heat": [{"branch": 1, "at": "q = (0, 0, 1/9)", "equivalent_wavevectors": 2, "frequency_cm-1": 26, "speed_km_per_s": 3.4, "lifetime_ps": 120, "percent_of_heat": 4.4}, {"branch": 3, "at": "q = (1/7, 0, 0)", "equivalent_wavevectors": 2, "frequency_cm-1": 61, "speed_km_per_s": 7.6, "lifetime_ps": 17, "percent_of_heat": 3.3}, {"branch": 2, "at": "q = (1/7, 1/7, 1/9)", "equivalent_wavevectors": 8, "frequency_cm-1": 54, "speed_km_per_s": 3.8, "lifetime_ps": 21, "percent_of_heat": 3.2}, {"branch": 1, "at": "q = (1/7, 0, 1/9)", "equivalent_wavevectors": 4, "frequency_cm-1": 39, "speed_km_per_s": 3.8, "lifetime_ps": 32, "percent_of_heat": 2.5}, {"branch": 3, "at": "q = (1/7, 0, 1/9)", "equivalent_wavevectors": 4, "frequency_cm-1": 76, "speed_km_per_s": 6.9, "lifetime_ps": 8.8, "percent_of_heat": 2.4}, {"branch": 2, "at": "q = (0, 1/7, 0)", "equivalent_wavevectors": 2, "frequency_cm-1": 32, "speed_km_per_s": 3.5, "lifetime_ps": 47, "percent_of_heat": 2.3}, {"branch": 2, "at": "q = (1/7, 0, 1/9)", "equivalent_wavevectors": 4, "frequency_cm-1": 47, "speed_km_per_s": 4.7, "lifetime_ps": 18, "percent_of_heat": 2.2}, {"branch": 1, "at": "q = (0, 1/7, 0)", "equivalent_wavevectors": 2, "frequency_cm-1": 31, "speed_km_per_s": 3.3, "lifetime_ps": 51, "percent_of_heat": 2.2}], "heat_capacity_weighted_anharmonic_linewidth_percent_of_frequency": 2.9, "cubic_forces_at_classical_thermal_displacements_percent_of_harmonic": 23, "four_phonon_percent_of_heat_carrying_phonons_scattering": 8, "tunnelling_percent_of_conductivity": 8}, "ground_state": {"method": "r²SCAN", "program": "dft", "energy_above_hull_meV_per_atom": 0, "magnetic_order": "none"}, "notes_on_the_results": {"notes": ["The conductivity would be 9% higher without four-phonon scattering, and unchanged in the relaxation-time approximation.", "Our own correction for the longest sound waves, which phono3py's mesh samples poorly, gives 15% of the conductivity.", "The grains' walls are taken to scatter every phonon. The conductivity in grains includes 0.52 W/(m K) of tunnelling, which was calculated again with the walls' scattering added to the modes' widths. The values by axis within one grain include tunnelling.", "Tunnelling isn't calculated again for the mean values without four-phonon scattering and with one isotope of each element, but is held at 0.51 W/(m K).", "By the fitted force constants, the lowest optical mode at Γ is 112 cm⁻¹, moving the atoms mostly along a, with 72% of its kinetic energy on Zn and 19% on O (19% on O3); and the lowest mode of the waves that double the cell, at q = (0, 1/2, 0), is 76 cm⁻¹, moving the atoms mostly along a, with 51% of its kinetic energy on Zn, 31% on O (19% on O3) and 15% on Si. A mode can be low because its atoms are heavy, so these shares needn't show which atom is held most loosely.", "A separate calculation of its harmonic spectrum, by frozen waves, found no imaginary mode at its own wavevectors."]}, "run_times": {"this_property": ["Drawing of randomly displaced supercells: 2 s on 4 vCPUs (AMD EPYC).", "r²SCAN single point, 60 runs: from 6 s (80 atoms, 4 k-points) to 14 s (80 atoms, 12 k-points) on 16 vCPUs, summing to 8.4 min.", "r²SCAN single point, 30 runs: from 7 s (64 atoms, 3 k-points) to 16 s (64 atoms, 6 k-points) on 4 vCPUs (AMD EPYC), summing to 5.7 min.", "r²SCAN DFPT permittivity and Born charges with their ground state (16 atoms, 72 k-points, further k-points of its own for the field's response): 10 s on 16 vCPUs (AMD EPYC).", "phono3py and FourPhonon, phonon Boltzmann transport with three-phonon scattering and randomly sampled four-phonon processes, after a fit of force constants to given forces (16 atoms, 441 three-phonon q-points): 3.9 min on 16 vCPUs (AMD EPYC).", "Together these used 3.7 vCPU-hours."]}}